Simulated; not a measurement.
{"formula": "CrMoF6", "space_group": "R-3", "property": "phonon spectrum", "method": {"name": "harmonic phonons by finite displacements in r²SCAN+U", "program": "The DFT code for the forces and phonopy 4.13 for the interpolation, with our own scripts for the force constants and sums", "known_error": "In our tests of r²SCAN on magnetic insulators, mostly with a U, the highest optical frequency at Γ, without any longitudinal shift, was typically 1% from the measured one and at worst 35% (17 crystals), and the entropy, which lacks the spins' part, up to 22% too low (4)."}, "notes": ["The force constants are from frozen waves at 4 distinct wavevectors, on a superlattice that is at least 10 Å across.", "The LO–TO splitting is from Born charges and ε∞ found by perturbation theory with PBEsol+U, on the crystal as relaxed in PBEsol+U, with a U of 2.8 eV on Cr and 4.38 eV on Mo, so the longitudinal modes and the highest frequency are less sure than the rest.", "The optical frequencies at Γ are without the shift of the longitudinal modes.", "The sums over the modes are given whether or not the crystal survives to each temperature, and leave out anharmonicity, thermal expansion and the spins' part.", "The forces are those of its calculated ferrimagnetic order at 0 K.", "An instability between the calculated wavevectors could be missed, as could a weak one to a uniform strain.", "The Debye temperature is that of a Debye spectrum with the same mean frequency, and can lie far from the usual one, which rests on the sound waves.", "The dispersion's lines are in the reciprocal axes of the conventional cell, and run from Γ up to the wave that doubles the primitive cell. A point with * is interpolated, which is least sure for the lowest branches, and can make a real mode imaginary. At ζ = 0 the longitudinal modes have their shift for that direction.", "Wavevectors q are in the reciprocal axes of the conventional cell.", "The remaining notes are on the crystal's structure and ground state.", "The gap in r²SCAN+U may be too narrow, but a U on Mo or W can also open a gap in a crystal that is really a metal.", "r²SCAN+U can choose the wrong magnetic order, or give one to a crystal that really has none."], "structure": {"cell": {"a": 5.067, "c": 13.883}, "sites": [["Cr", "3a", 0, 0, 0], ["Mo", "3b", 0, 0, 0.5], ["F", "18f", 0.0156, 0.3725, 0.7467]], "relaxed_in": "r²SCAN+U (U = 1 eV on Cr and 2.7 eV on Mo)", "starting_structure": "a calculated one from the Materials Project"}, "values": {"has_imaginary_modes": false, "highest_frequency_cm-1": 673, "optical_frequencies_at_gamma_cm-1": [140, 140, 197, 197, 216, 237, 243, 243, 263, 265, 297, 297, 397, 399, 399, 514, 514, 514, 526, 526, 629], "highest_longitudinal_frequency_at_gamma_cm-1": 673, "frequencies_at_zone_boundary_cm-1": {"q = (0, 1/2, 1)": [84, 87, 126, 130, 133, 169, 191, 193, 195, 228, 250, 252, 272, 276, 304, 406, 418, 449, 515, 516, 521, 526, 596, 617], "q = (1/2, 0, 1/2)": [101, 116, 126, 128, 155, 155, 165, 190, 219, 220, 253, 261, 310, 326, 347, 354, 370, 392, 507, 507, 544, 546, 627, 654], "q = (0, 0, 3/2)": [114, 114, 126, 126, 147, 160, 204, 204, 212, 212, 224, 242, 330, 330, 339, 368, 368, 371, 507, 507, 544, 544, 637, 669]}, "dispersion_cm-1": {"(ζ, 0, 0)": {"ζ = 0": [0, 0, 0, 140, 140, 197, 199, 216, 237, 243, 250, 263, 265, 297, 297, 397, 399, 405, 514, 514, 526, 526, 629, 658], "ζ = 3/8*": [73, 90, 111, 137, 145, 174, 177, 201, 208, 229, 252, 261, 285, 314, 331, 366, 391, 406, 505, 511, 535, 542, 629, 648], "ζ = 3/4*": [81, 102, 126, 138, 156, 167, 178, 197, 212, 227, 230, 259, 288, 319, 335, 367, 376, 422, 502, 520, 525, 546, 626, 651], "ζ = 9/8*": [83, 91, 115, 137, 146, 181, 188, 203, 217, 223, 227, 252, 305, 308, 329, 369, 393, 397, 505, 508, 539, 540, 633, 662], "ζ = 3/2": [84, 87, 126, 130, 133, 169, 191, 193, 195, 228, 250, 252, 272, 276, 304, 406, 418, 449, 515, 516, 521, 526, 596, 617]}, "(ζ, ζ, 0)": {"ζ = 0": [0, 0, 0, 140, 140, 197, 199, 216, 237, 243, 250, 263, 265, 297, 297, 397, 399, 405, 514, 514, 526, 526, 629, 658], "ζ = 1/6*": [51, 77, 87, 139, 146, 185, 188, 201, 213, 227, 255, 264, 275, 316, 329, 371, 381, 414, 505, 514, 531, 541, 630, 652], "ζ = 1/4*": [75, 107, 122, 134, 147, 164, 177, 190, 206, 236, 250, 264, 274, 323, 334, 354, 387, 423, 505, 514, 530, 543, 626, 643], "ζ = 1/3*": [95, 111, 119, 142, 146, 155, 174, 183, 205, 240, 244, 263, 274, 304, 316, 373, 407, 433, 505, 513, 526, 540, 619, 629], "ζ = 1/2": [84, 87, 126, 130, 133, 169, 191, 193, 195, 228, 250, 252, 272, 276, 304, 406, 418, 449, 515, 516, 521, 526, 596, 617]}, "(0, 0, ζ)": {"ζ = 0": [0, 0, 0, 140, 140, 197, 197, 220, 237, 243, 243, 263, 274, 297, 297, 399, 399, 400, 514, 514, 526, 526, 629, 673], "ζ = 3/8*": [36, 36, 44, 141, 141, 197, 197, 213, 236, 238, 238, 258, 285, 301, 301, 395, 395, 398, 510, 510, 532, 532, 630, 673], "ζ = 3/4*": [69, 69, 85, 141, 141, 198, 198, 199, 228, 228, 230, 251, 306, 312, 312, 386, 386, 390, 506, 506, 539, 539, 633, 671], "ζ = 9/8*": [97, 97, 122, 136, 136, 180, 200, 200, 218, 218, 226, 245, 323, 323, 327, 375, 375, 379, 506, 506, 543, 543, 636, 670], "ζ = 3/2": [114, 114, 126, 126, 147, 160, 204, 204, 212, 212, 224, 242, 330, 330, 339, 368, 368, 371, 507, 507, 544, 544, 637, 669]}}, "density_of_states": {"bin_width_cm-1": 40, "percent_of_modes": [0, 2, 8, 11, 11, 11, 9, 8, 3, 6, 6, 0, 9, 8, 0, 6, 2]}, "mean_frequency_cm-1": 313, "mean_frequency_by_element_cm-1": {"Cr": 343, "Mo": 232, "F": 322}, "debye_temperature_of_the_mean_frequency_K": 601, "widest_gap_cm-1": 53, "branch_groups": [{"branches": 18, "range_cm-1": [0, 449], "kinetic_energy_percent": {"F": 72, "Mo": 16, "Cr": 12}}, {"branches": 4, "range_cm-1": [502, 546], "kinetic_energy_percent": {"F": 81, "Cr": 15}}, {"branches": 2, "range_cm-1": [596, 673], "kinetic_energy_percent": {"F": 88}}], "zero_point_energy_meV_per_atom": 58.2, "vibrational_free_energy_meV_per_atom": {"50 K": 58, "100 K": 56, "200 K": 46, "298 K": 28, "600 K": -65, "1000 K": -246}, "vibrational_entropy_J_per_K_mol_atoms": {"50 K": 1.3, "100 K": 5.2, "200 K": 14.1, "298 K": 21.5, "600 K": 37.0, "1000 K": 49.2}, "isochoric_heat_capacity_J_per_K_mol_atoms": {"50 K": 3.1, "100 K": 9.0, "200 K": 16.6, "298 K": 20.2, "600 K": 23.5, "1000 K": 24.4}, "isochoric_specific_heat_at_298_K_J_per_g_K": 0.616, "mean_on_site_force_constant_N_per_m": {"Cr": 448, "Mo": 419, "F": 148}, "rms_displacement_along_one_axis_at_298_K_Å": {"Cr": 0.072, "Mo": 0.071, "F": 0.105}, "rms_displacement_along_one_axis_at_0_K_Å": {"Cr": 0.038, "Mo": 0.034, "F": 0.062}, "rms_displacement_by_axis_at_298_K_Å": {"Cr": {"c": 0.069, "perpendicular to c": 0.073}, "Mo": {"c": 0.068, "perpendicular to c": 0.073}, "F": {"c": 0.108, "perpendicular to c": 0.103}}}, "ground_state": {"method": "r²SCAN+U", "program": "dft", "energy_above_hull_meV_per_atom": 0, "magnetic_order": "ferrimagnetic"}, "notes_on_the_results": {"notes": ["The zone's boundary is listed only where a wave doubles the cell. The softest mode there has 44% of its kinetic energy on Mo, 36% on F and 21% on Cr."]}, "run_times": {"this_property": ["r²SCAN+U single point (8 atoms, 200 k-points, spin-polarised): 15 s on 4 vCPUs (AMD EPYC).", "r²SCAN+U single point, 42 runs (spin-polarised): from 9 s (8 atoms, 200 k-points) to 22 s (16 atoms, 100 k-points) on 16 vCPUs (AMD EPYC), summing to 12 min.", "PBEsol+U single point, 2 runs (8 atoms, spin-polarised): 7 s (98 k-points) and 14 s (432 k-points) on 4 vCPUs (AMD EPYC).", "PBEsol+U relaxation (8 atoms, 98 k-points, spin-polarised, 6 steps): 13 s on 4 vCPUs (AMD EPYC).", "PBEsol+U single point with band energies, 2 runs (8 atoms, 432 k-points, spin-polarised): 15 s (bands at 22 k-points) and 21 s (bands at 92 k-points) on 4 vCPUs (AMD EPYC).", "PBEsol+U DFPT permittivity and Born charges with their ground state (8 atoms, 98 k-points, further k-points of its own for the field's response, spin-polarised): 10 s on 16 vCPUs (AMD EPYC).", "phonopy, phonon spectrum and thermal properties from given force constants (8 atoms): 5 s on 4 vCPUs (Intel Xeon).", "phonopy, phonon density of states from given force constants (8 atoms): 3 s on 4 vCPUs (Intel Xeon).", "phonopy, phonon dispersion from given force constants (8 atoms): 1 s on 4 vCPUs (Intel Xeon).", "Together these used 3.4 vCPU-hours."]}}